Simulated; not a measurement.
{"material": "amorphous B₀.₉Y₀.₁O₁.₅ on GaN", "family": "amorphous insulators on GaN and silicon carbide", "design": {"channel": "GaN", "host": "B", "guest": "Y", "share": 0.1, "nitrogen": 0}, "what": "one periodic stack of amorphous B₀.₉Y₀.₁O₁.₅ and GaN(0001), with two interfaces", "formula": "Ga120Y5B47H18N120O87", "method": "Quenched from the melt with the learned potential PET-MAD, and partly relaxed in r²SCAN with the channel's inner planes held. The barriers use this stack's line-up, HSE06 edges for the channel, and dielectric-dependent PBE0 edges for the vibrating glass. The channel is two mirrored halves, whose backs are capped with hydrogen and face each other across a gap.", "check_against_measurements": {"summary": "Barriers for holes were compared with 18 photoemission values from three groups, mostly of simple oxides on GaN. A change of insulator within one group's values was 0.63 eV off, against 1.03 eV for predicting no change, but among the metal oxides alone it was hardly better than predicting no change. Barriers for electrons failed the same check (1.6 eV off, no better than no change), and oxynitrides, the interface's own dipole and the other properties are unchecked.", "properties": {"barrier for holes": {"bar": "missed, with an error in a change of 0.63 eV, where 0.5 was allowed and predicting no change gives 1.03", "least_change_taken_as_resolved": "0.65 eV"}}, "failed": {"barrier for electrons": "an error in a change of 1.63 eV, against a bar of 0.50 and 1.60 for predicting no change"}}, "known_limit": "Against 12 measured cases on GaN and SiC, ten of this method's conduction edges were within about 0.8 eV, as often high as low. MgO's was about 3 eV too low, and that of an oxide of Al and Ti 1.5 eV too high. So a change in the barrier for electrons between insulators was no better than predicting none.", "caveats": ["By our own rule, a cell is partly crystallised if its cations' strongest Bragg peak is over half a perfect crystal's. Glassy ones have 0.15 to 0.4 of it, and some lie between.", "The hybrid's gaps of these glasses can miss those of real films by about 2 eV either way. Silica's is 9.9 eV against a measured 8.9 (Afanas'ev and Stesmans, 2000), and MgO's barriers on GaN are 2.3 eV for holes and 0.1 for electrons, against a measured 1.2 and 2.8 (Supardan and colleagues, 2019)."], "quench_ps": 14.1, "partly_crystallised": false, "strongest_bragg_peak_of_the_cations": 0.18, "barriers_ev": {"electrons": 3.623, "holes": 2.429}, "r2scan_gap_at_one_k_point_ev": 1.918, "largest_force_left_ev_angstrom": 0.115, "structure_from_learned_potential": {"lattice_angstrom": [[9.567, 5.524, 0.0], [-9.567, 5.524, 0.0], [0.0, 0.0, 47.223]], "sites_fractional": [["Ga", 0.018, 0.503, 0.5959], ["Ga", 0.1579, 0.8199, 0.5943], ["Ga", 0.002, 0.0057, 0.5933], ["Ga", 0.1658, 0.3396, 0.5951], ["Ga", 0.3383, 0.668, 0.5924], ["Ga", 0.3404, 0.1654, 0.5941], ["Ga", 0.4948, 0.4936, 0.5966], ["Ga", 0.6653, 0.8386, 0.5963], ["Ga", 0.4994, 0.9981, 0.59], ["Ga", 0.6751, 0.34, 0.5966], ["Ga", 0.8338, 0.6679, 0.5968], ["Ga", 0.8328, 0.1695, 0.5944], ["N", 0.1726, 0.6663, 0.5788], ["N", 0.3272, 0.9922, 0.58], ["N", 0.1748, 0.1729, 0.5813], ["N", 0.3356, 0.4989, 0.5804], ["N", 0.5021, 0.8334, 0.5792], ["N", 0.5058, 0.3344, 0.5815], ["N", 0.6629, 0.6662, 0.5836], ["N", 0.8315, 0.0011, 0.5811], ["N", 0.6645, 0.1692, 0.5808], ["N", 0.8454, 0.5056, 0.5825], ["N", 0.9999, 0.8356, 0.5814], ["N", 0.9967, 0.3286, 0.5792], ["Ga", 0.1669, 0.6662, 0.5385], ["Ga", 0.3315, 0.9987, 0.5389], ["Ga", 0.1683, 0.1684, 0.5397], ["Ga", 0.3336, 0.499, 0.5394], ["Ga", 0.5003, 0.8324, 0.5384], ["Ga", 0.5013, 0.334, 0.54], ["Ga", 0.6657, 0.6663, 0.5408], ["Ga", 0.8325, 0.0002, 0.5396], ["Ga", 0.6674, 0.1686, 0.5392], ["Ga", 0.8358, 0.5011, 0.5406], ["Ga", 1.0, 0.8333, 0.5397], ["Ga", 0.9998, 0.3331, 0.5389], ["N", 0.0, 0.5, 0.5256], ["N", 0.1667, 0.8333, 0.5256], ["N", 0.0, 0.0, 0.5256], ["N", 0.1667, 0.3333, 0.5256], ["N", 0.3333, 0.6667, 0.5256], ["N", 0.3333, 0.1667, 0.5256], ["N", 0.5, 0.5, 0.5256], ["N", 0.6667, 0.8333, 0.5256], ["N", 0.5, 0.0, 0.5256], ["N", 0.6667, 0.3333, 0.5256], ["N", 0.8333, 0.6667, 0.5256], ["N", 0.8333, 0.1667, 0.5256], ["Ga", 0.0, 0.5, 0.4842], ["Ga", 0.1667, 0.8333, 0.4842], ["Ga", 0.0, 0.0, 0.4842], ["Ga", 0.1667, 0.3333, 0.4842], ["Ga", 0.3333, 0.6667, 0.4842], ["Ga", 0.3333, 0.1667, 0.4842], ["Ga", 0.5, 0.5, 0.4842], ["Ga", 0.6667, 0.8333, 0.4842], ["Ga", 0.5, 0.0, 0.4842], ["Ga", 0.6667, 0.3333, 0.4842], ["Ga", 0.8333, 0.6667, 0.4842], ["Ga", 0.8333, 0.1667, 0.4842], ["N", 0.1667, 0.6667, 0.4706], ["N", 0.3333, 1.0, 0.4706], ["N", 0.1667, 0.1667, 0.4706], ["N", 0.3333, 0.5, 0.4706], ["N", 0.5, 0.8333, 0.4706], ["N", 0.5, 0.3333, 0.4706], ["N", 0.6667, 0.6667, 0.4706], ["N", 0.8333, 1.0, 0.4706], ["N", 0.6667, 0.1667, 0.4706], ["N", 0.8333, 0.5, 0.4706], ["N", 0.0, 0.8333, 0.4706], ["N", 1.0, 0.3333, 0.4706], ["Ga", 0.1667, 0.6667, 0.4292], ["Ga", 0.3333, 1.0, 0.4292], ["Ga", 0.1667, 0.1667, 0.4292], ["Ga", 0.3333, 0.5, 0.4292], ["Ga", 0.5, 0.8333, 0.4292], ["Ga", 0.5, 0.3333, 0.4292], ["Ga", 0.6667, 0.6667, 0.4292], ["Ga", 0.8333, 1.0, 0.4292], ["Ga", 0.6667, 0.1667, 0.4292], ["Ga", 0.8333, 0.5, 0.4292], ["Ga", 0.0, 0.8333, 0.4292], ["Ga", 1.0, 0.3333, 0.4292], ["N", 0.0, 0.5, 0.4156], ["N", 0.1667, 0.8333, 0.4156], ["N", 0.0, 0.0, 0.4156], ["N", 0.1667, 0.3333, 0.4156], ["N", 0.3333, 0.6667, 0.4156], ["N", 0.3333, 0.1667, 0.4156], ["N", 0.5, 0.5, 0.4156], ["N", 0.6667, 0.8333, 0.4156], ["N", 0.5, 0.0, 0.4156], ["N", 0.6667, 0.3333, 0.4156], ["N", 0.8333, 0.6667, 0.4156], ["N", 0.8333, 0.1667, 0.4156], ["Ga", 0.0, 0.5, 0.3742], ["Ga", 0.1667, 0.8333, 0.3742], ["Ga", 0.0, 0.0, 0.3742], ["Ga", 0.1667, 0.3333, 0.3742], ["Ga", 0.3333, 0.6667, 0.3742], ["Ga", 0.3333, 0.1667, 0.3742], ["Ga", 0.5, 0.5, 0.3742], ["Ga", 0.6667, 0.8333, 0.3742], ["Ga", 0.5, 0.0, 0.3742], ["Ga", 0.6667, 0.3333, 0.3742], ["Ga", 0.8333, 0.6667, 0.3742], ["Ga", 0.8333, 0.1667, 0.3742], ["N", 0.1667, 0.6667, 0.3606], ["N", 0.3333, 1.0, 0.3606], ["N", 0.1667, 0.1667, 0.3606], ["N", 0.3333, 0.5, 0.3606], ["N", 0.5, 0.8333, 0.3606], ["N", 0.5, 0.3333, 0.3606], ["N", 0.6667, 0.6667, 0.3606], ["N", 0.8333, 1.0, 0.3606], ["N", 0.6667, 0.1667, 0.3606], ["N", 0.8333, 0.5, 0.3606], ["N", 0.0, 0.8333, 0.3606], ["N", 1.0, 0.3333, 0.3606], ["H", 0.3333, 1.0, 0.339], ["H", 0.1667, 0.1667, 0.339], ["H", 0.3333, 0.5, 0.339], ["H", 0.5, 0.8333, 0.339], ["H", 0.6667, 0.6667, 0.339], ["H", 0.6667, 0.1667, 0.339], ["H", 0.8333, 0.5, 0.339], ["H", 0.0, 0.8333, 0.339], ["H", 1.0, 0.3333, 0.339], ["Ga", 0.9963, 0.5014, 0.0], ["Ga", 0.1667, 0.831, 0.9993], ["Ga", 0.0072, 0.0109, 0.9972], ["Ga", 0.1649, 0.3365, 0.0077], ["Ga", 0.3325, 0.6725, 0.0022], ["Ga", 0.3207, 0.1556, 0.0009], ["Ga", 0.4914, 0.4897, 0.9996], ["Ga", 0.6605, 0.826, 0.0023], ["Ga", 0.5074, 0.9958, 0.9986], ["Ga", 0.6653, 0.3312, 0.9981], ["Ga", 0.8286, 0.6747, 0.999], ["Ga", 0.8409, 0.157, 0.0004], ["N", 0.162, 0.6628, 0.0146], ["N", 0.338, 0.9971, 0.0123], ["N", 0.1655, 0.1723, 0.0163], ["N", 0.3319, 0.5037, 0.0139], ["N", 0.4994, 0.8317, 0.016], ["N", 0.4934, 0.3232, 0.0127], ["N", 0.6556, 0.6558, 0.0144], ["N", 0.8298, 0.9883, 0.0144], ["N", 0.6745, 0.167, 0.0116], ["N", 0.8287, 0.504, 0.0119], ["N", 0.0018, 0.8379, 0.0119], ["N", 0.9956, 0.333, 0.0142], ["Ga", 0.1658, 0.6663, 0.0553], ["Ga", 0.3345, 0.999, 0.0543], ["Ga", 0.1662, 0.1655, 0.0567], ["Ga", 0.3353, 0.5023, 0.0559], ["Ga", 0.5005, 0.8339, 0.056], ["Ga", 0.4994, 0.3318, 0.0544], ["Ga", 0.6656, 0.6651, 0.0552], ["Ga", 0.8333, 0.9982, 0.0552], ["Ga", 0.6674, 0.1666, 0.054], ["Ga", 0.8322, 0.501, 0.054], ["Ga", 0.0003, 0.8342, 0.0538], ["Ga", 0.9977, 0.3334, 0.0559], ["N", 0.0, 0.5, 0.0686], ["N", 0.1667, 0.8333, 0.0686], ["N", 0.0, 0.0, 0.0686], ["N", 0.1667, 0.3333, 0.0686], ["N", 0.3333, 0.6667, 0.0686], ["N", 0.3333, 0.1667, 0.0686], ["N", 0.5, 0.5, 0.0686], ["N", 0.6667, 0.8333, 0.0686], ["N", 0.5, 0.0, 0.0686], ["N", 0.6667, 0.3333, 0.0686], ["N", 0.8333, 0.6667, 0.0686], ["N", 0.8333, 0.1667, 0.0686], ["Ga", 0.0, 0.5, 0.11], ["Ga", 0.1667, 0.8333, 0.11], ["Ga", 0.0, 0.0, 0.11], ["Ga", 0.1667, 0.3333, 0.11], ["Ga", 0.3333, 0.6667, 0.11], ["Ga", 0.3333, 0.1667, 0.11], ["Ga", 0.5, 0.5, 0.11], ["Ga", 0.6667, 0.8333, 0.11], ["Ga", 0.5, 0.0, 0.11], ["Ga", 0.6667, 0.3333, 0.11], ["Ga", 0.8333, 0.6667, 0.11], ["Ga", 0.8333, 0.1667, 0.11], ["N", 0.1667, 0.6667, 0.1236], ["N", 0.3333, 1.0, 0.1236], ["N", 0.1667, 0.1667, 0.1236], ["N", 0.3333, 0.5, 0.1236], ["N", 0.5, 0.8333, 0.1236], ["N", 0.5, 0.3333, 0.1236], ["N", 0.6667, 0.6667, 0.1236], ["N", 0.8333, 1.0, 0.1236], ["N", 0.6667, 0.1667, 0.1236], ["N", 0.8333, 0.5, 0.1236], ["N", 0.0, 0.8333, 0.1236], ["N", 1.0, 0.3333, 0.1236], ["Ga", 0.1667, 0.6667, 0.165], ["Ga", 0.3333, 1.0, 0.165], ["Ga", 0.1667, 0.1667, 0.165], ["Ga", 0.3333, 0.5, 0.165], ["Ga", 0.5, 0.8333, 0.165], ["Ga", 0.5, 0.3333, 0.165], ["Ga", 0.6667, 0.6667, 0.165], ["Ga", 0.8333, 1.0, 0.165], ["Ga", 0.6667, 0.1667, 0.165], ["Ga", 0.8333, 0.5, 0.165], ["Ga", 0.0, 0.8333, 0.165], ["Ga", 1.0, 0.3333, 0.165], ["N", 0.0, 0.5, 0.1786], ["N", 0.1667, 0.8333, 0.1786], ["N", 0.0, 0.0, 0.1786], ["N", 0.1667, 0.3333, 0.1786], ["N", 0.3333, 0.6667, 0.1786], ["N", 0.3333, 0.1667, 0.1786], ["N", 0.5, 0.5, 0.1786], ["N", 0.6667, 0.8333, 0.1786], ["N", 0.5, 0.0, 0.1786], ["N", 0.6667, 0.3333, 0.1786], ["N", 0.8333, 0.6667, 0.1786], ["N", 0.8333, 0.1667, 0.1786], ["Ga", 0.0, 0.5, 0.22], ["Ga", 0.1667, 0.8333, 0.22], ["Ga", 0.0, 0.0, 0.22], ["Ga", 0.1667, 0.3333, 0.22], ["Ga", 0.3333, 0.6667, 0.22], ["Ga", 0.3333, 0.1667, 0.22], ["Ga", 0.5, 0.5, 0.22], ["Ga", 0.6667, 0.8333, 0.22], ["Ga", 0.5, 0.0, 0.22], ["Ga", 0.6667, 0.3333, 0.22], ["Ga", 0.8333, 0.6667, 0.22], ["Ga", 0.8333, 0.1667, 0.22], ["N", 0.1667, 0.6667, 0.2335], ["N", 0.3333, 1.0, 0.2335], ["N", 0.1667, 0.1667, 0.2335], ["N", 0.3333, 0.5, 0.2335], ["N", 0.5, 0.8333, 0.2335], ["N", 0.5, 0.3333, 0.2335], ["N", 0.6667, 0.6667, 0.2335], ["N", 0.8333, 1.0, 0.2335], ["N", 0.6667, 0.1667, 0.2335], ["N", 0.8333, 0.5, 0.2335], ["N", 0.0, 0.8333, 0.2335], ["N", 1.0, 0.3333, 0.2335], ["H", 0.3333, 1.0, 0.2551], ["H", 0.1667, 0.1667, 0.2551], ["H", 0.3333, 0.5, 0.2551], ["H", 0.5, 0.8333, 0.2551], ["H", 0.6667, 0.6667, 0.2551], ["H", 0.6667, 0.1667, 0.2551], ["H", 0.8333, 0.5, 0.2551], ["H", 0.0, 0.8333, 0.2551], ["H", 1.0, 0.3333, 0.2551], ["B", 0.1206, 0.1199, 0.6472], ["O", 0.918, 0.8111, 0.6805], ["O", 0.4433, 0.3895, 0.9139], ["O", 0.6385, 0.2118, 0.8116], ["O", 0.6162, 0.0025, 0.6735], ["O", 0.9543, 0.1276, 0.9707], ["O", 0.9305, 0.8651, 0.8423], ["O", 0.4999, 0.8171, 0.9213], ["B", 0.4885, 0.5814, 0.749], ["O", 0.4505, 0.9374, 0.7763], ["B", 0.6833, 0.2796, 0.9374], ["Y", 0.8211, 0.0737, 0.7883], ["O", 0.0327, 0.7048, 0.8845], ["B", 0.9553, 0.7545, 0.8876], ["O", 0.1141, 0.047, 0.6716], ["B", 0.9741, 0.955, 0.6783], ["Y", 0.5725, 0.9267, 0.8581], ["O", 0.8029, 0.6304, 0.829], ["O", 0.8983, 0.7831, 0.7537], ["O", 0.4564, 0.4169, 0.8015], ["O", 0.8356, 0.3821, 0.6674], ["O", 0.3469, 0.9664, 0.7363], ["B", 0.4405, 0.2809, 0.6967], ["B", 0.3513, 0.9669, 0.7658], ["O", 0.8409, 0.7344, 0.6329], ["B", 0.201, 0.1199, 0.945], ["O", 0.8109, 0.2852, 0.9366], ["Y", 0.1546, 0.0013, 0.8159], ["O", 0.3253, 0.1578, 0.933], ["O", 0.6445, 0.3996, 0.8368], ["B", 0.4922, 0.4747, 0.9371], ["O", 0.3722, 0.7559, 0.878], ["B", 0.3604, 0.3498, 0.651], ["O", 0.608, 0.6051, 0.933], ["O", 0.4526, 0.6021, 0.7767], ["O", 0.1755, 0.0572, 0.9714], ["Y", 0.1903, 0.7263, 0.8489], ["O", 0.0752, 0.3046, 0.8354], ["O", 0.0268, 0.2252, 0.76], ["O", 0.5855, 0.3444, 0.6993], ["B", 0.0274, 0.1972, 0.9463], ["O", 0.0464, 0.5049, 0.8395], ["O", 0.3554, 0.7262, 0.9638], ["O", 0.0435, 0.2118, 0.712], ["O", 0.4494, 0.4561, 0.6348], ["O", 0.4235, 0.0243, 0.6893], ["O", 0.639, 0.3219, 0.9601], ["O", 0.2264, 0.2543, 0.6403], ["O", 0.4634, 0.0605, 0.878], ["O", 0.9297, 0.2407, 0.6741], ["B", 0.7758, 0.4536, 0.6555], ["B", 0.8356, 0.3446, 0.7488], ["O", 0.3318, 0.6682, 0.6315], ["O", 0.6475, 0.8958, 0.6327], ["O", 0.4296, 0.438, 0.9631], ["B", 0.4824, 0.9117, 0.8028], ["O", 0.6205, 0.9504, 0.8096], ["O", 0.813, 0.4524, 0.8006], ["B", 0.9445, 0.3664, 0.9457], ["O", 0.0519, 0.7699, 0.8197], ["B", 0.8598, 0.28, 0.6558], ["B", 0.8351, 0.8479, 0.8639], ["B", 0.4004, 0.5025, 0.7963], ["O", 0.3491, 0.1924, 0.8833], ["O", 0.6494, 0.1675, 0.7091], ["B", 0.1599, 0.7576, 0.6481], ["B", 0.5739, 0.271, 0.8242], ["B", 0.5114, 0.8357, 0.9509], ["O", 0.2556, 0.7377, 0.9207], ["O", 0.9593, 0.9712, 0.7879], ["O", 0.3613, 0.1707, 0.7149], ["O", 0.2677, 0.9935, 0.7817], ["B", 0.9534, 0.1538, 0.6892], ["B", 0.7588, 0.4956, 0.8214], ["B", 0.3774, 0.2487, 0.9098], ["B", 0.855, 0.7076, 0.6595], ["O", 0.4835, 0.981, 0.6322], ["O", 0.1093, 0.1543, 0.933], ["B", 0.777, 0.3084, 0.8004], ["O", 0.76, 0.3886, 0.732], ["O", 0.5786, 0.5387, 0.7439], ["B", 0.3763, 0.7668, 0.9065], ["B", 0.5934, 0.1403, 0.8927], ["O", 0.2393, 0.973, 0.8578], ["B", 0.3705, 0.0518, 0.7145], ["O", 0.3841, 0.3332, 0.6791], ["O", 0.7428, 0.981, 0.7463], ["O", 0.6947, 0.7826, 0.7137], ["O", 0.2171, 0.6265, 0.7155], ["O", 0.3945, 0.1388, 0.6313], ["Y", 0.7702, 0.6343, 0.7218], ["B", 0.382, 0.2968, 0.816], ["B", 0.5615, 0.063, 0.6902], ["O", 0.7997, 0.7392, 0.9643], ["B", 0.2246, 0.5486, 0.6417], ["O", 0.1768, 0.7301, 0.6755], ["O", 0.5961, 0.226, 0.9143], ["O", 0.9727, 0.4016, 0.7425], ["B", 0.5837, 0.9527, 0.6461], ["O", 0.8805, 0.2842, 0.8153], ["O", 0.2431, 0.2482, 0.823], ["O", 0.8928, 0.0117, 0.6852], ["O", 0.6126, 0.7857, 0.9628], ["O", 0.7763, 0.2546, 0.7709], ["O", 0.8699, 0.8019, 0.8901], ["B", 0.2008, 0.6294, 0.6869], ["B", 0.6767, 0.7092, 0.952], ["B", 0.0667, 0.3606, 0.7487], ["O", 0.2385, 0.8974, 0.6383], ["O", 0.8065, 0.5758, 0.6718], ["O", 0.389, 0.8523, 0.8245], ["O", 0.4286, 0.2091, 0.8235], ["O", 0.5506, 0.967, 0.9627], ["O", 0.2851, 0.4777, 0.8126], ["B", 0.7189, 0.8851, 0.7287], ["O", 0.0354, 0.3182, 0.9385], ["B", 0.0005, 0.3766, 0.8306], ["O", 0.206, 0.5305, 0.6706], ["B", 0.254, 0.7505, 0.9492], ["B", 0.9593, 0.9176, 0.7611], ["B", 0.0342, 0.1452, 0.737], ["B", 0.3727, 0.0117, 0.6373], ["B", 0.28, 0.5649, 0.7296], ["O", 0.815, 0.2283, 0.6299], ["O", 0.0242, 0.0202, 0.7393], ["O", 0.4186, 0.6129, 0.7283], ["B", 0.9279, 0.7492, 0.8288], ["B", 0.3453, 0.0727, 0.8729], ["O", 0.7325, 0.8714, 0.8626], ["O", 0.1737, 0.7917, 0.9621], ["O", 0.69, 0.1117, 0.8844], ["O", 0.0079, 0.057, 0.6302], ["B", 0.1998, 0.348, 0.8238], ["O", 0.6967, 0.4189, 0.6324], ["O", 0.2047, 0.4502, 0.7472], ["O", 0.1256, 0.4447, 0.6244], ["O", 0.0653, 0.6747, 0.6285], ["B", 0.6624, 0.2959, 0.7129], ["O", 0.9917, 0.4818, 0.9619]]}, "structure_after_r2scan": {"lattice_angstrom": [[9.567, 5.524, 0.0], [-9.567, 5.524, 0.0], [0.0, 0.0, 47.223]], "sites_fractional": [["Ga", 0.0109, 0.5107, 0.5962], ["Ga", 0.1678, 0.8325, 0.5907], ["Ga", 0.0053, 0.0081, 0.5937], ["Ga", 0.1702, 0.3423, 0.5948], ["Ga", 0.3374, 0.6671, 0.5926], ["Ga", 0.3379, 0.1646, 0.5945], ["Ga", 0.4964, 0.496, 0.5967], ["Ga", 0.6673, 0.8419, 0.5961], ["Ga", 0.5022, 0.9998, 0.5896], ["Ga", 0.6763, 0.3428, 0.5965], ["Ga", 0.8353, 0.671, 0.5961], ["Ga", 0.838, 0.1762, 0.5948], ["N", 0.1726, 0.6698, 0.5791], ["N", 0.3343, 0.9988, 0.5784], ["N", 0.1754, 0.1751, 0.5808], ["N", 0.3388, 0.5018, 0.5797], ["N", 0.5024, 0.8339, 0.5792], ["N", 0.5044, 0.3337, 0.5822], ["N", 0.6649, 0.6696, 0.5837], ["N", 0.8356, 0.0059, 0.5816], ["N", 0.6672, 0.1714, 0.5811], ["N", 0.8418, 0.5082, 0.5815], ["N", 0.0029, 0.8383, 0.5808], ["N", 0.0016, 0.3396, 0.5802], ["Ga", 0.1669, 0.6658, 0.5385], ["Ga", 0.3331, 0.0002, 0.5379], ["Ga", 0.1684, 0.1687, 0.5396], ["Ga", 0.3341, 0.4994, 0.5392], ["Ga", 0.5001, 0.8322, 0.5385], ["Ga", 0.5008, 0.3338, 0.5403], ["Ga", 0.6656, 0.6666, 0.5409], ["Ga", 0.8331, 0.0009, 0.5399], ["Ga", 0.6678, 0.1689, 0.5393], ["Ga", 0.8351, 0.5014, 0.5401], ["Ga", 0.9995, 0.8337, 0.5393], ["Ga", 0.0005, 0.3347, 0.5395], ["N", 0.0, 0.5, 0.5256], ["N", 0.1667, 0.8333, 0.5256], ["N", 0.0, 0.0, 0.5256], ["N", 0.1667, 0.3333, 0.5256], ["N", 0.3333, 0.6667, 0.5256], ["N", 0.3333, 0.1667, 0.5256], ["N", 0.5, 0.5, 0.5256], ["N", 0.6667, 0.8333, 0.5256], ["N", 0.5, 0.0, 0.5256], ["N", 0.6667, 0.3333, 0.5256], ["N", 0.8333, 0.6667, 0.5256], ["N", 0.8333, 0.1667, 0.5256], ["Ga", 0.0, 0.5, 0.4842], ["Ga", 0.1667, 0.8333, 0.4842], ["Ga", 0.0, 0.0, 0.4842], ["Ga", 0.1667, 0.3333, 0.4842], ["Ga", 0.3333, 0.6667, 0.4842], ["Ga", 0.3333, 0.1667, 0.4842], ["Ga", 0.5, 0.5, 0.4842], ["Ga", 0.6667, 0.8333, 0.4842], ["Ga", 0.5, 0.0, 0.4842], ["Ga", 0.6667, 0.3333, 0.4842], ["Ga", 0.8333, 0.6667, 0.4842], ["Ga", 0.8333, 0.1667, 0.4842], ["N", 0.1667, 0.6667, 0.4706], ["N", 0.3333, 1.0, 0.4706], ["N", 0.1667, 0.1667, 0.4706], ["N", 0.3333, 0.5, 0.4706], ["N", 0.5, 0.8333, 0.4706], ["N", 0.5, 0.3333, 0.4706], ["N", 0.6667, 0.6667, 0.4706], ["N", 0.8333, 1.0, 0.4706], ["N", 0.6667, 0.1667, 0.4706], ["N", 0.8333, 0.5, 0.4706], ["N", 0.0, 0.8333, 0.4706], ["N", 1.0, 0.3333, 0.4706], ["Ga", 0.1667, 0.6667, 0.4292], ["Ga", 0.3333, 1.0, 0.4292], ["Ga", 0.1667, 0.1667, 0.4292], ["Ga", 0.3333, 0.5, 0.4292], ["Ga", 0.5, 0.8333, 0.4292], ["Ga", 0.5, 0.3333, 0.4292], ["Ga", 0.6667, 0.6667, 0.4292], ["Ga", 0.8333, 1.0, 0.4292], ["Ga", 0.6667, 0.1667, 0.4292], ["Ga", 0.8333, 0.5, 0.4292], ["Ga", 0.0, 0.8333, 0.4292], ["Ga", 1.0, 0.3333, 0.4292], ["N", 0.0, 0.5, 0.4156], ["N", 0.1667, 0.8333, 0.4156], ["N", 0.0, 0.0, 0.4156], ["N", 0.1667, 0.3333, 0.4156], ["N", 0.3333, 0.6667, 0.4156], ["N", 0.3333, 0.1667, 0.4156], ["N", 0.5, 0.5, 0.4156], ["N", 0.6667, 0.8333, 0.4156], ["N", 0.5, 0.0, 0.4156], ["N", 0.6667, 0.3333, 0.4156], ["N", 0.8333, 0.6667, 0.4156], ["N", 0.8333, 0.1667, 0.4156], ["Ga", 0.0, 0.5, 0.3742], ["Ga", 0.1667, 0.8333, 0.3742], ["Ga", 0.0, 0.0, 0.3742], ["Ga", 0.1667, 0.3333, 0.3742], ["Ga", 0.3333, 0.6667, 0.3742], ["Ga", 0.3333, 0.1667, 0.3742], ["Ga", 0.5, 0.5, 0.3742], ["Ga", 0.6667, 0.8333, 0.3742], ["Ga", 0.5, 0.0, 0.3742], ["Ga", 0.6667, 0.3333, 0.3742], ["Ga", 0.8333, 0.6667, 0.3742], ["Ga", 0.8333, 0.1667, 0.3742], ["N", 0.1667, 0.6667, 0.3606], ["N", 0.3333, 1.0, 0.3606], ["N", 0.1667, 0.1667, 0.3606], ["N", 0.3333, 0.5, 0.3606], ["N", 0.5, 0.8333, 0.3606], ["N", 0.5, 0.3333, 0.3606], ["N", 0.6667, 0.6667, 0.3606], ["N", 0.8333, 1.0, 0.3606], ["N", 0.6667, 0.1667, 0.3606], ["N", 0.8333, 0.5, 0.3606], ["N", 0.0, 0.8333, 0.3606], ["N", 1.0, 0.3333, 0.3606], ["H", 0.3333, 1.0, 0.339], ["H", 0.1667, 0.1667, 0.339], ["H", 0.3333, 0.5, 0.339], ["H", 0.5, 0.8333, 0.339], ["H", 0.6667, 0.6667, 0.339], ["H", 0.6667, 0.1667, 0.339], ["H", 0.8333, 0.5, 0.339], ["H", 0.0, 0.8333, 0.339], ["H", 1.0, 0.3333, 0.339], ["Ga", 0.9948, 0.5003, 0.9994], ["Ga", 0.1662, 0.8304, 0.9985], ["Ga", 0.0075, 0.0105, 0.9971], ["Ga", 0.1642, 0.3354, 0.0072], ["Ga", 0.3318, 0.6718, 0.0016], ["Ga", 0.3209, 0.1549, 0.0008], ["Ga", 0.4902, 0.4872, 0.9993], ["Ga", 0.6595, 0.8246, 0.002], ["Ga", 0.5073, 0.9954, 0.9983], ["Ga", 0.6641, 0.3287, 0.9979], ["Ga", 0.8273, 0.6731, 0.9985], ["Ga", 0.8402, 0.1554, 1.0], ["N", 0.1612, 0.6618, 0.0141], ["N", 0.3375, 0.9958, 0.0122], ["N", 0.1654, 0.1713, 0.0162], ["N", 0.3317, 0.5031, 0.0134], ["N", 0.4987, 0.8305, 0.0157], ["N", 0.4935, 0.3221, 0.0128], ["N", 0.6548, 0.6548, 0.0141], ["N", 0.8291, 0.9871, 0.0142], ["N", 0.674, 0.1654, 0.0117], ["N", 0.8277, 0.5027, 0.0117], ["N", 0.0008, 0.8365, 0.0115], ["N", 0.9949, 0.3321, 0.0138], ["Ga", 0.1657, 0.6662, 0.055], ["Ga", 0.3344, 0.9987, 0.0542], ["Ga", 0.1662, 0.1656, 0.0566], ["Ga", 0.3353, 0.5024, 0.0556], ["Ga", 0.5003, 0.8338, 0.0558], ["Ga", 0.4994, 0.3317, 0.0543], ["Ga", 0.6654, 0.665, 0.055], ["Ga", 0.8331, 0.998, 0.0551], ["Ga", 0.6674, 0.1664, 0.0539], ["Ga", 0.8319, 0.5008, 0.0538], ["Ga", 0.0001, 0.8339, 0.0536], ["Ga", 0.9976, 0.3334, 0.0557], ["N", 0.0, 0.5, 0.0686], ["N", 0.1667, 0.8333, 0.0686], ["N", 0.0, 0.0, 0.0686], ["N", 0.1667, 0.3333, 0.0686], ["N", 0.3333, 0.6667, 0.0686], ["N", 0.3333, 0.1667, 0.0686], ["N", 0.5, 0.5, 0.0686], ["N", 0.6667, 0.8333, 0.0686], ["N", 0.5, 0.0, 0.0686], ["N", 0.6667, 0.3333, 0.0686], ["N", 0.8333, 0.6667, 0.0686], ["N", 0.8333, 0.1667, 0.0686], ["Ga", 0.0, 0.5, 0.11], ["Ga", 0.1667, 0.8333, 0.11], ["Ga", 0.0, 0.0, 0.11], ["Ga", 0.1667, 0.3333, 0.11], ["Ga", 0.3333, 0.6667, 0.11], ["Ga", 0.3333, 0.1667, 0.11], ["Ga", 0.5, 0.5, 0.11], ["Ga", 0.6667, 0.8333, 0.11], ["Ga", 0.5, 0.0, 0.11], ["Ga", 0.6667, 0.3333, 0.11], ["Ga", 0.8333, 0.6667, 0.11], ["Ga", 0.8333, 0.1667, 0.11], ["N", 0.1667, 0.6667, 0.1236], ["N", 0.3333, 1.0, 0.1236], ["N", 0.1667, 0.1667, 0.1236], ["N", 0.3333, 0.5, 0.1236], ["N", 0.5, 0.8333, 0.1236], ["N", 0.5, 0.3333, 0.1236], ["N", 0.6667, 0.6667, 0.1236], ["N", 0.8333, 1.0, 0.1236], ["N", 0.6667, 0.1667, 0.1236], ["N", 0.8333, 0.5, 0.1236], ["N", 0.0, 0.8333, 0.1236], ["N", 1.0, 0.3333, 0.1236], ["Ga", 0.1667, 0.6667, 0.165], ["Ga", 0.3333, 1.0, 0.165], ["Ga", 0.1667, 0.1667, 0.165], ["Ga", 0.3333, 0.5, 0.165], ["Ga", 0.5, 0.8333, 0.165], ["Ga", 0.5, 0.3333, 0.165], ["Ga", 0.6667, 0.6667, 0.165], ["Ga", 0.8333, 1.0, 0.165], ["Ga", 0.6667, 0.1667, 0.165], ["Ga", 0.8333, 0.5, 0.165], ["Ga", 0.0, 0.8333, 0.165], ["Ga", 1.0, 0.3333, 0.165], ["N", 0.0, 0.5, 0.1786], ["N", 0.1667, 0.8333, 0.1786], ["N", 0.0, 0.0, 0.1786], ["N", 0.1667, 0.3333, 0.1786], ["N", 0.3333, 0.6667, 0.1786], ["N", 0.3333, 0.1667, 0.1786], ["N", 0.5, 0.5, 0.1786], ["N", 0.6667, 0.8333, 0.1786], ["N", 0.5, 0.0, 0.1786], ["N", 0.6667, 0.3333, 0.1786], ["N", 0.8333, 0.6667, 0.1786], ["N", 0.8333, 0.1667, 0.1786], ["Ga", 0.0, 0.5, 0.22], ["Ga", 0.1667, 0.8333, 0.22], ["Ga", 0.0, 0.0, 0.22], ["Ga", 0.1667, 0.3333, 0.22], ["Ga", 0.3333, 0.6667, 0.22], ["Ga", 0.3333, 0.1667, 0.22], ["Ga", 0.5, 0.5, 0.22], ["Ga", 0.6667, 0.8333, 0.22], ["Ga", 0.5, 0.0, 0.22], ["Ga", 0.6667, 0.3333, 0.22], ["Ga", 0.8333, 0.6667, 0.22], ["Ga", 0.8333, 0.1667, 0.22], ["N", 0.1667, 0.6667, 0.2335], ["N", 0.3333, 1.0, 0.2335], ["N", 0.1667, 0.1667, 0.2335], ["N", 0.3333, 0.5, 0.2335], ["N", 0.5, 0.8333, 0.2335], ["N", 0.5, 0.3333, 0.2335], ["N", 0.6667, 0.6667, 0.2335], ["N", 0.8333, 1.0, 0.2335], ["N", 0.6667, 0.1667, 0.2335], ["N", 0.8333, 0.5, 0.2335], ["N", 0.0, 0.8333, 0.2335], ["N", 1.0, 0.3333, 0.2335], ["H", 0.3333, 1.0, 0.2551], ["H", 0.1667, 0.1667, 0.2551], ["H", 0.3333, 0.5, 0.2551], ["H", 0.5, 0.8333, 0.2551], ["H", 0.6667, 0.6667, 0.2551], ["H", 0.6667, 0.1667, 0.2551], ["H", 0.8333, 0.5, 0.2551], ["H", 0.0, 0.8333, 0.2551], ["H", 1.0, 0.3333, 0.2551], ["B", 0.139, 0.1186, 0.648], ["O", 0.9242, 0.8171, 0.6803], ["O", 0.4459, 0.3809, 0.9135], ["O", 0.6416, 0.2079, 0.8088], ["O", 0.6141, 0.0078, 0.6727], ["O", 0.957, 0.1253, 0.9703], ["O", 0.932, 0.8575, 0.8415], ["O", 0.5026, 0.8184, 0.9208], ["B", 0.5094, 0.6014, 0.7546], ["O", 0.4512, 0.9329, 0.7752], ["B", 0.6808, 0.2639, 0.9384], ["Y", 0.8288, 0.0755, 0.7869], ["O", 0.0281, 0.6869, 0.8823], ["B", 0.9487, 0.7329, 0.8868], ["O", 0.1257, 0.0494, 0.6732], ["B", 0.9844, 0.9619, 0.6788], ["Y", 0.5781, 0.9222, 0.8566], ["O", 0.811, 0.6201, 0.8313], ["O", 0.9173, 0.7985, 0.7513], ["O", 0.474, 0.4217, 0.8068], ["O", 0.8212, 0.3781, 0.6686], ["O", 0.3447, 0.9715, 0.7366], ["B", 0.4488, 0.2927, 0.6981], ["B", 0.3532, 0.9673, 0.766], ["O", 0.8583, 0.7415, 0.6322], ["B", 0.2042, 0.1184, 0.945], ["O", 0.8063, 0.2638, 0.9398], ["Y", 0.156, 0.9981, 0.8164], ["O", 0.3252, 0.1479, 0.9325], ["O", 0.6627, 0.386, 0.8397], ["B", 0.4902, 0.4672, 0.9368], ["O", 0.3772, 0.7546, 0.8773], ["B", 0.3723, 0.356, 0.6517], ["O", 0.5994, 0.6012, 0.9322], ["O", 0.4708, 0.61, 0.7827], ["O", 0.1761, 0.0558, 0.9712], ["Y", 0.1964, 0.7201, 0.8476], ["O", 0.0763, 0.2925, 0.8337], ["O", 0.041, 0.2377, 0.759], ["O", 0.5935, 0.3561, 0.7012], ["B", 0.0336, 0.1992, 0.9467], ["O", 0.0549, 0.4983, 0.8379], ["O", 0.3542, 0.7238, 0.9629], ["O", 0.0557, 0.2253, 0.7108], ["O", 0.4565, 0.4641, 0.6351], ["O", 0.4217, 0.0275, 0.6897], ["O", 0.6334, 0.3099, 0.9599], ["O", 0.2498, 0.2469, 0.6402], ["O", 0.4702, 0.0547, 0.8769], ["O", 0.9242, 0.2434, 0.6747], ["B", 0.7721, 0.4568, 0.6557], ["B", 0.8515, 0.355, 0.7483], ["O", 0.328, 0.6593, 0.6313], ["O", 0.6512, 0.9014, 0.6323], ["O", 0.4295, 0.4292, 0.9629], ["B", 0.4868, 0.9075, 0.8014], ["O", 0.6261, 0.9487, 0.8078], ["O", 0.8174, 0.4494, 0.8004], ["B", 0.9411, 0.359, 0.9468], ["O", 0.0563, 0.7653, 0.8189], ["B", 0.8558, 0.2841, 0.6565], ["B", 0.8351, 0.836, 0.8632], ["B", 0.4173, 0.5066, 0.8016], ["O", 0.3534, 0.1836, 0.8832], ["O", 0.6496, 0.172, 0.7086], ["B", 0.1469, 0.713, 0.6459], ["B", 0.5848, 0.2632, 0.8253], ["B", 0.5121, 0.8352, 0.9505], ["O", 0.2592, 0.743, 0.9196], ["O", 0.9729, 0.9812, 0.7865], ["O", 0.3682, 0.18, 0.7154], ["O", 0.2736, 0.9954, 0.7829], ["B", 0.9608, 0.163, 0.6889], ["B", 0.7694, 0.4863, 0.8233], ["B", 0.3799, 0.2397, 0.9096], ["B", 0.8624, 0.714, 0.6593], ["O", 0.4708, 0.9625, 0.6318], ["O", 0.1183, 0.1608, 0.9329], ["B", 0.7826, 0.3059, 0.7991], ["O", 0.7747, 0.395, 0.7312], ["O", 0.5997, 0.5611, 0.7476], ["B", 0.38, 0.7689, 0.9057], ["B", 0.6011, 0.1351, 0.8916], ["O", 0.2437, 0.9647, 0.8575], ["B", 0.3722, 0.0584, 0.7149], ["O", 0.3969, 0.3486, 0.6801], ["O", 0.7561, 0.9877, 0.7442], ["O", 0.7019, 0.7879, 0.7114], ["O", 0.2445, 0.642, 0.7155], ["O", 0.3612, 0.0993, 0.6307], ["Y", 0.7802, 0.6437, 0.7218], ["B", 0.3957, 0.2967, 0.8196], ["B", 0.5596, 0.0675, 0.6899], ["O", 0.794, 0.7285, 0.9633], ["B", 0.2397, 0.5319, 0.6431], ["O", 0.1802, 0.7142, 0.6739], ["O", 0.6009, 0.2148, 0.9142], ["O", 0.9909, 0.4182, 0.7433], ["B", 0.5802, 0.9503, 0.646], ["O", 0.8827, 0.2784, 0.8145], ["O", 0.2545, 0.2457, 0.8248], ["O", 0.9047, 0.0217, 0.6845], ["O", 0.6121, 0.7842, 0.9624], ["O", 0.7894, 0.2592, 0.7695], ["O", 0.8638, 0.7812, 0.8888], ["B", 0.2186, 0.6272, 0.6872], ["B", 0.6718, 0.7034, 0.9515], ["B", 0.0842, 0.3758, 0.7492], ["O", 0.2183, 0.8503, 0.6324], ["O", 0.8061, 0.5811, 0.6715], ["O", 0.3942, 0.8449, 0.8232], ["O", 0.4404, 0.2065, 0.826], ["O", 0.5491, 0.9658, 0.9622], ["O", 0.2963, 0.4761, 0.8163], ["B", 0.7274, 0.8899, 0.7267], ["O", 0.0392, 0.3202, 0.9394], ["B", 0.0046, 0.3685, 0.8295], ["O", 0.2308, 0.5278, 0.6726], ["B", 0.255, 0.7511, 0.9483], ["B", 0.9769, 0.932, 0.7594], ["B", 0.0492, 0.1602, 0.7359], ["B", 0.3501, 0.9766, 0.6355], ["B", 0.3033, 0.585, 0.7323], ["O", 0.8226, 0.2433, 0.6296], ["O", 0.0411, 0.0357, 0.738], ["O", 0.443, 0.6435, 0.735], ["B", 0.9332, 0.7414, 0.829], ["B", 0.3503, 0.0644, 0.8727], ["O", 0.7349, 0.8635, 0.8617], ["O", 0.1738, 0.7911, 0.9613], ["O", 0.6997, 0.1131, 0.8815], ["O", 0.0261, 0.0545, 0.6308], ["B", 0.2081, 0.343, 0.8255], ["O", 0.6969, 0.4245, 0.632], ["O", 0.223, 0.463, 0.7477], ["O", 0.1507, 0.4162, 0.6284], ["O", 0.0412, 0.6088, 0.6315], ["B", 0.6706, 0.3029, 0.7131], ["O", 0.9829, 0.4791, 0.9611]]}, "definitions": "The barrier for holes is the channel's valence edge less the insulator's, and that for electrons is the insulator's conduction edge less the channel's. By our own rule, the glass's valence edge passes over one filled level for every 20 anions, which in oxides usually puts it 0.2 to 0.7 eV under the highest, and with nitrogen can put it further. Its conduction edge passes over up to as many empty levels that are spread over fewer than ten atoms.", "run_times": ["r²SCAN and HSE06 on the channel's crystal (4 atoms): 11 s on 16 vCPUs (Intel Xeon).", "melt, quench and vibrations of the glass with PET-MAD, 6 runs (125 atoms): 1,963 to 2,619 s each on 4 vCPUs (AMD EPYC).", "r²SCAN relaxation of the glass in the DFT code, 6 runs (125 atoms): 328 to 1,206 s each on 16 vCPUs (Intel Xeon).", "levels of the glass in the DFT code, once with HSE06 and twice with dielectric-dependent PBE0, 6 runs (125 atoms): 418 to 707 s each on 16 vCPUs (Intel Xeon).", "melt and quench of the insulator on the channel with PET-MAD, 10 runs (307 atoms): 665 to 2,679 s each on 16 vCPUs (AMD EPYC, Intel Xeon).", "r²SCAN relaxation of the stack in the DFT code, 10 runs (397 atoms): 357 to 1,214 s each on 16 vCPUs (Intel Xeon)."]}